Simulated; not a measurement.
{"formula": "Fe2AuAl", "space_group": "I4/mmm", "property": "optical response and colour of a metal", "method": {"name": "r²SCAN", "program": "dft", "known_error": "In our tests on 21 metals, its reflectance near 633 nm missed the measured one by 4 percentage points in the median, but by 19 to 28 in copper, TiN and AuAl₂, and in an earlier test by 38 in VN."}, "notes": ["The spectrum is that of independent particles, without local fields or spin–orbit coupling. The free electrons' damping isn't calculated, but taken as 0.1 eV. The transitions between bands are smeared by 0.1 eV, and their lifetimes, which would smooth peaks and dips, are left out.", "A reflectance is a flat surface's at normal incidence, and the colour is that of its mirror reflection in daylight. They and ε are means over polarisations. The film is free-standing and has that mean ε, and the sunlight is AM1.5G. The sphere is far smaller than the wavelength, and a value for a range is a mean over photon energy.", "r²SCAN puts the filled d bands of Au too high, so any transitions from them begin too low, in a true metal by some tenths of an eV. These are the figures of the magnetic order that is given, and can change much with that order. The plasma energy and colour can be far off if the moments are false.", "The lowest plasmon is taken as the first energy at which ε₁ rises through zero with an ε₂ under 2, or under 5 if that zero is sharp. The strongest peak of energy loss can lie far higher. Over 8 eV ε₁ often grazes zero, so the plasmon can be many eV wide, and another zero could have counted. Its energy hasn't been tested against measurement.", "The remaining notes are on the crystal's structure and ground state.", "r²SCAN puts the magnetic metals Cr, Fe and Co too low in energy beside many of their compounds, so one that has been made can seem unstable, most of all where that element is among its competing phases.", "r²SCAN can give a metal moments that are too large, or that the real one lacks, and can choose the wrong order."], "values": {"unscreened_plasma_energy_of_free_electrons_eV": 5.71, "least_unscreened_plasma_energy_over_polarisations_eV": 5.63, "polarisation_of_plasmon_and_onset": "none, as they are those of the mean ε", "lowest_plasmon_eV": 16.08, "interband_onset_eV": null, "reflectance_percent": {"450 nm": 48, "550 nm": 56, "633 nm": 62, "650 nm": 63}, "permittivity_at_633_nm": {"ε1": -7.8, "ε2": 18}, "interband_ε2": {"0.5 eV": 50, "0.75 eV": 39, "1 eV": 23, "1.25 eV": 21, "1.5 eV": 23, "2 eV": 17, "3 eV": 11, "5 eV": 8.7}, "plasmonic_quality_−ε1/ε2_at_633_nm": 0.43, "colour_CIELAB": {"L*": 80, "a*": 2, "b*": 8, "C*": 8}, "sunlight_absorbed_by_an_opaque_piece_percent": 38, "daylight_through_a_10_nm_film_percent": 29, "width_of_hyperbolic_range_eV": 0.0, "absorption_of_a_small_sphere_in_water_um2_per_um3": {"400 to 700 nm": 20, "700 to 1350 nm": 5.5}, "mean_interband_ε2_from_800_to_2500_nm": 30}, "structure": {"cell": {"a": 3.666, "c": 8.233}, "sites": [["Fe", "4d", 0, 0.5, 0.25], ["Au", "2a", 0, 0, 0], ["Al", "2b", 0, 0, 0.5]], "relaxed_in": "r²SCAN", "starting_structure": "a calculated one from the Alexandria database"}, "ground_state": {"method": "r²SCAN", "program": "dft", "energy_above_hull_meV_per_atom": 54, "magnetic_order": "ferromagnetic"}, "notes_on_the_results": {"notes": ["The free electrons' plasma energy is 5.71 eV (5.7 across c and 5.6 along c). The mean ε₁ first rises through zero at 3.62 eV, but with an ε₂ of 7.9 that is too damped to count as a plasmon. The lowest zero that is sharp, or has little loss, is the plasmon at 16.08 eV.", "Up to 8 eV, the mean ε₂ of the transitions between bands has local peaks of 53 at 0.6 eV, 10 at 4.1 eV and 9.6 at 5.2 eV. It is already over 1 at 0.3 eV, the lowest energy that is looked at, so no onset is given. A clear window, in which it stays under 1 just above the plasmon, is looked for only where the plasmon lies under 5 eV.", "Between 0.5 and 5 eV, a small sphere of it in water absorbs with its most prominent peak at 4.68 eV, where its cross-section for each volume is 53 μm² per μm³ and ε is −0.81 + 8.0i for the polarisation that absorbs most. The sphere's plasmon needs ε₁ near −3.5 and a small ε₂.", "From 5.13 eV to 6.62 eV, ε₁ is negative for one polarisation and positive for another, and that is the widest of several such stretches. But to count as hyperbolic it has to be larger in size than ε₂ in both, and no such range is 0.05 eV wide. Within that stretch it comes nearest at 5.76 eV, where ε is −2.2 + 7.8i across c and 1.9 + 7.3i along c."]}, "run_times": {"this_property": ["r²SCAN single point with independent-particle optics (4 atoms, 3,888 k-points, 972-point k-mesh for the optics, 59 bands, k·p interpolation between the k-points, spin-polarised): 1.9 min on 4 vCPUs (Intel Xeon)."]}}